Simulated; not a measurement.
{"formula": "CsTi2Br7", "space_group": "P2_1/m", "property": "electric field gradients and quadrupole couplings", "method": {"name": "r²SCAN+U+rVV10 (U = 1.4 eV on Ti)", "program": "dft", "known_error": "In our tests on 74 crystals, none a known magnet or with a U, 83 quadrupole couplings lay typically 10% from the measured ones, but small ones can be far off, and in four salts with nearly degenerate d orbitals Fe's Mössbauer splittings were mostly 1.6 to 3 times too large."}, "notes": ["The gradients are for atoms at rest. Vzz is the tensor's principal value of largest size. A coupling is the size of eQVzz/h, for the isotope's tabulated quadrupole moment Q (Stone, IAEA, INDC(NDS)-0833, 2021). A site's number counts its element's sites in the structure's order.", "The gradients are those of the magnetic state, whose order, uneven filling of the orbitals or slight distortion can give a site a gradient or an asymmetry that the structure's symmetry forbids. Where it makes a site's atoms differ, the largest is given. An NQR line leaves out the hyperfine field of that order, which would split it.", "The remaining notes are on the crystal's structure and ground state.", "In our tests on five chlorides and bromides, the gap in r²SCAN with a U was up to 1.5 eV too narrow.", "r²SCAN+U+rVV10 can choose the wrong magnetic order, or give one to a crystal that really has none.", "A U can give moments to a compound with one d electron that really has none, as it does the metal SrVO₃, and VO₂, whose ions really pair."], "caution": "The crystal's structure or ground state is in some doubt; see the notes after the results.", "structure": {"cell": {"a": 6.634, "b": 12.314, "c": 7.57, "beta": 91.11}, "sites": [["Cs", "2e", 0.0693, 0.25, 0.3668], ["Ti", "4f", 0.4049, 0.1112, 0.8572], ["Br", "2e", 0.1002, 0.25, 0.8683], ["Br", "2e", 0.5585, 0.25, 0.0966], ["Br", "2e", 0.563, 0.25, 0.6322], ["Br", "4f", 0.2476, 0.0017, 0.6257], ["Br", "4f", 0.2615, 0.5012, 0.1171]], "relaxed_in": "r²SCAN+U+rVV10 (U = 1.4 eV on Ti)", "starting_structure": "a guess, made by putting other elements into another crystal's structure, and relaxing or resizing it with learned potentials"}, "values": {"sites": {"Cs": {"Vzz_1e21_V_per_m2": 1.12, "asymmetry": 0.71, "isotope": "133Cs", "quadrupole_coupling_size_MHz": 0.093, "highest_NQR_line_MHz": 0.019}, "Ti": {"Vzz_1e21_V_per_m2": 6.31, "asymmetry": 0.02, "isotope": "49Ti", "quadrupole_coupling_size_MHz": 37.7, "highest_NQR_line_MHz": 8.08}, "Br1": {"Vzz_1e21_V_per_m2": -15.1, "asymmetry": 0.28, "Vzz_axis": "along c", "isotope": "79Br", "quadrupole_coupling_size_MHz": 113, "highest_NQR_line_MHz": 57.1}, "Br2": {"Vzz_1e21_V_per_m2": -17.5, "asymmetry": 0.4, "Vzz_axis": "at 90° to its shortest bond (to Ti)", "isotope": "79Br", "quadrupole_coupling_size_MHz": 130, "highest_NQR_line_MHz": 66.8}, "Br3": {"Vzz_1e21_V_per_m2": -16.6, "asymmetry": 0.35, "Vzz_axis": "at 88° to its shortest bond (to Ti)", "isotope": "79Br", "quadrupole_coupling_size_MHz": 124, "highest_NQR_line_MHz": 63.2}, "Br4": {"Vzz_1e21_V_per_m2": 14.6, "asymmetry": 0.22, "Vzz_axis": "towards a neighbouring Ti", "isotope": "79Br", "quadrupole_coupling_size_MHz": 109, "highest_NQR_line_MHz": 55.0}, "Br5": {"Vzz_1e21_V_per_m2": -14.3, "asymmetry": 0.21, "Vzz_axis": "at 87° to its shortest bond (to Ti)", "isotope": "79Br", "quadrupole_coupling_size_MHz": 107, "highest_NQR_line_MHz": 53.8}}}, "ground_state": {"method": "r²SCAN+U+rVV10", "program": "dft", "energy_above_hull_meV_per_atom": 0, "magnetic_order": "antiferromagnetic"}, "notes_on_the_results": {"notes": ["By Löwdin's projections, Br1's p orbital along the axis of Vzz holds 1.86 electrons, and the two across it 1.76 each on average; Br2's p orbital along the axis of Vzz holds 1.89 electrons, and the two across it 1.76 each on average; Br3's p orbital along the axis of Vzz holds 1.89 electrons, and the two across it 1.76 each on average. These counts move charge from anions to cations, so they compare only between sites with like neighbours, and to about 0.03 electron. In our tests an imbalance of under 0.2 electron followed the gradient poorly.", "The remaining notes are on the crystal's structure and ground state.", "The electrons with a U may settle in several states, and this is the lowest that a search found in this cell."]}, "run_times": {"this_property": ["r²SCAN+U+rVV10 single point with electric field gradients (20 atoms, 64 k-points, spin-polarised): 3.0 min on 16 vCPUs (Intel Xeon).", "r²SCAN+U+rVV10 single point (20 atoms, 64 k-points, spin-polarised): 1.9 min on 16 vCPUs (Intel Xeon).", "Together these used 79 vCPU-minutes."]}}